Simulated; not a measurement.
{"formula": "MnRh3Ga4", "space_group": "P4/mmm", "property": "magnetic ground state among collinear orders", "method": {"name": "r²SCAN", "program": "dft", "known_error": "On metals of V to Ni other than oxides and halides in our tests, it told rightly whether a magnet has a net moment or is an antiferromagnet in 82 of 96, made strong magnets' net moments 14% too large on average, and gave moments to 13 of 22 that have no magnetic order. Its competing phases and elements may have used any of our builds. Put on one zero, their energies agreed within 0.13 meV per atom in nine of ten, but about one magnetic run in fifty ended in another state."}, "notes": ["The moments are spins alone, and a site's is that within a sphere whose radius is about 0.4 of its atom's shortest bond.", "A label such as Rh2 counts that element's sites, in the structure's order.", "The polarisation is averaged over about 0.1 eV.", "Moments that are too large can reverse the polarisation's sign, as they do in iron.", "In our tests r²SCAN made most magnetic metals' net moments too large, a few by over half. A weak moment can be several times too large, and even a large one may not be real."], "caution": "Some of these results are doubtful; see the notes after them.", "structure": {"cell": {"a": 2.953, "c": 12.543}, "sites": [["Mn", "1a", 0, 0, 0], ["Rh", "1b", 0, 0, 0.5], ["Rh", "2g", 0, 0, 0.2563], ["Ga", "2h", 0.5, 0.5, 0.1307], ["Ga", "2h", 0.5, 0.5, 0.3768]], "relaxed_in": "r²SCAN", "starting_structure": "a calculated one from the Alexandria database"}, "values": {"magnetic_order": "ferromagnetic", "kind_of_order_is_decided_in_this_method": true, "net_moment_μB_per_formula_unit": 2.75, "magnetisation_T": 0.29, "site_moments_μB": {"Mn": 3.27, "Rh2": -0.16, "Ga1": -0.08}, "spin_polarisation_at_fermi_level_percent": 1, "list_of_orders": [{"order": "spins opposed in none of the Mn–Mn pairs at 2.95 Å and all at 12.56 Å", "energy_meV_per_magnetic_atom": -4.7}, {"order": "spins opposed in none of the Mn–Mn pairs at 2.95 Å and half at 12.56 Å", "energy_meV_per_magnetic_atom": -1.3}, {"order": "parallel spins", "energy_meV_per_magnetic_atom": 0}, {"order": "spins opposed in 1/4 of the Mn–Mn pairs at 2.95 Å and none at 12.56 Å", "energy_meV_per_magnetic_atom": 38}, {"order": "spins opposed in all of the Mn–Mn pairs at 2.95 Å and none at 12.56 Å", "energy_meV_per_magnetic_atom": 191}]}, "ground_state": {"method": "r²SCAN", "program": "dft", "energy_above_hull_meV_per_atom": 41}, "notes_on_the_results": {"notes": ["By their coarse meshes of k-points, the list's energies can be several meV off.", "This is the lowest state found from ten collinear starts. The list's distances and energies, per Mn, are from rougher runs with fewer k-points, on the structure relaxed from parallel spins. With the full k-points, and relaxed only where that promised a gain, the best other state lies 7.2 meV per Mn higher. The list leaves out further states, from +38 up."]}}